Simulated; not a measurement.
{"formula": "Fe4Al13", "space_group": "C2/m", "property": "a calculation that gave no result", "of": {"calculation": "harmonic phonons", "settings": {"functional": "r2SCAN", "listed": true}}, "method": {"name": "harmonic phonons, for the crystal as relaxed in r²SCAN", "program": "dft"}, "notes": ["Those differ slightly, which adds to the error of any difference between the runs, and can by itself fail a check.", "The remaining notes are on the crystal's structure and ground state.", "r²SCAN can give a metal moments that are too large, or that the real one lacks, and can choose the wrong order."], "caution": "The crystal's structure or ground state is in some doubt; see the notes after the results.", "structure": {"cell": {"a": 15.318, "b": 8, "c": 12.318, "beta": 107.78}, "sites": [["Fe", "4i", 0.0967, 0, 0.5144], ["Fe", "4i", 0.098, 0, 0.8764], ["Fe", "4i", 0.4091, 0, 0.512], ["Fe", "4i", 0.4153, 0, 0.118], ["Fe", "8j", 0.1805, 0.2942, 0.2233], ["Al", "2a", 0, 0, 0], ["Al", "4h", 0, 0.251, 0.5], ["Al", "4i", 0.0207, 0, 0.671], ["Al", "4i", 0.1743, 0, 0.2186], ["Al", "4i", 0.1945, 0, 0.7287], ["Al", "4i", 0.2599, 0, 0.5441], ["Al", "4i", 0.2629, 0, 0.9637], ["Al", "4i", 0.415, 0, 0.7135], ["Al", "4i", 0.4259, 0, 0.9202], ["Al", "4i", 0.4338, 0, 0.3265], ["Al", "8j", 0.0072, 0.2342, 0.1688], ["Al", "8j", 0.1318, 0.2134, 0.3907], ["Al", "8j", 0.1376, 0.2185, 0.0225], ["Al", "8j", 0.1779, 0.2794, 0.8352], ["Al", "8j", 0.1854, 0.2828, 0.6113]], "relaxed_in": "r²SCAN", "starting_structure": "a calculated one from the Materials Project"}, "ground_state": {"method": "r²SCAN", "program": "dft", "energy_above_hull_meV_per_atom": 0, "magnetic_order": "antiferromagnetic", "kind_of_order_is_decided_in_this_method": false}, "notes_on_the_results": {"notes": ["No spectrum is given, since one of its calculations didn't finish.", "The remaining notes are on the crystal's structure and ground state.", "The magnetic order is undecided, since the lowest states are too close to rank with confidence."]}, "run_times": {"this_calculation": ["r²SCAN single point, 13 runs (102 atoms, 60 k-points, spin-polarised): 4.4 to 12 min each on 16 vCPUs (AMD EPYC), summing to 2.1 h.", "r²SCAN single point, 4 runs (204 atoms, 30 k-points, spin-polarised): 23 to 39 min each on 32 vCPUs (AMD EPYC), summing to 1.8 h.", "r²SCAN single point, 2 runs (102 atoms, 60 k-points, spin-polarised): 3.2 to 3.6 h each on 16 vCPUs (AMD EPYC).", "r²SCAN single point, unfinished (204 atoms, 30 k-points, spin-polarised): 5.0 h on 32 vCPUs (AMD EPYC).", "Together these used 362 vCPU-hours."]}}